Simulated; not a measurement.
{"formula": "Ba3Tb2P4S16", "space_group": "Pbcn", "property": "relaxed structure and ground state", "method": {"name": "BLYP", "program": "our DFT code", "in_general": "The crystal is relaxed with density functional theory in our DFT code, a plane-wave PAW code, using BLYP, a GGA functional, with spin. DFT starts from a learned potential's guess (PET-MAD or PET-OMat) where that lies near the starting structure, and from the starting structure too where the guess goes far. A few collinear magnetic orders are tried wherever a moment survives, and the relaxation keeps the starting symmetry unless such an order lowers it. All this is at 0 K, for perfectly ordered crystals, without zero-point energy, spin–orbit coupling, a Hubbard U or long-range dispersion forces.", "caveats": ["Holding 4f in the core can leave false steps in formation energy against La and Lu, which keep it in the valence. We haven't measured them in BLYP. A frozen 4f shell overstates the lanthanides' contraction. In our r²SCAN tests against measured cells, insulators' volumes were typically 2% too large with Pr or Nd and 1 to 2% too small with Dy to Tm, against 0.5% too large with Y, La or Lu.", "Our PAW files hold the 4f electrons of Tb in the core, as those of a trivalent ion, so its 4f moments and levels are left out unless a method treats that shell by name."]}, "notes": ["Tb is calculated as trivalent, with its 4f electrons held in the core, so their moment and levels are left out. Its PAW file is pslibrary's, regenerated by Quantum ESPRESSO 7.5's atomic code with an added f projector that was set by agreement with VASP.", "Holding 4f in the core can leave false steps in formation energy against La and Lu, which keep it in the valence. We haven't measured them in BLYP. A frozen 4f shell overstates the lanthanides' contraction. In our r²SCAN tests against measured cells, insulators' volumes were typically 2% too large with Pr or Nd and 1 to 2% too small with Dy to Tm, against 0.5% too large with Y, La or Lu."], "values": {"volume_Å3_per_atom": 28.01, "density_g_per_cm3": 3.24, "formation_energy_eV_per_atom": -1.198, "band_gap_eV": 2.36, "least_direct_gap_eV": 2.36, "magnetic_order_without_4f_moments": "none"}, "structure": {"cell": {"a": 19.983, "b": 10.683, "c": 13.121}, "sites": [["Ba", "4c", 0, 0.1125, 0.25], ["Ba", "8d", 0.2251, 0.2081, 0.5945], ["Tb", "8d", 0.073, 0.3733, 0.8868], ["P", "8d", 0.1018, 0.4937, 0.1408], ["P", "8d", 0.131, 0.067, 0.9477], ["S", "8d", 0.0184, 0.3873, 0.0984], ["S", "8d", 0.0337, 0.1223, 0.9125], ["S", "8d", 0.0679, 0.3251, 0.6697], ["S", "8d", 0.1483, 0.0704, 0.1053], ["S", "8d", 0.1488, 0.1071, 0.3886], ["S", "8d", 0.1493, 0.4345, 0.2687], ["S", "8d", 0.1652, 0.4969, 0.5166], ["S", "8d", 0.1893, 0.2121, 0.8833]], "relaxed_in": "BLYP", "starting_structure": "a measured one from the Crystallography Open Database", "before_relaxation": {"space_group": "Pbcn", "cell": {"a": 19.113, "b": 10.261, "c": 12.616}, "sites": [["Ba", "4c", 0, 0.1196, 0.25], ["Ba", "8d", 0.2278, 0.2111, 0.6112], ["Tb", "8d", 0.0736, 0.3715, 0.887], ["P", "8d", 0.1027, 0.4954, 0.1397], ["P", "8d", 0.1312, 0.0609, 0.9514], ["S", "8d", 0.0163, 0.3868, 0.1001], ["S", "8d", 0.0316, 0.1175, 0.9142], ["S", "8d", 0.0695, 0.3189, 0.6675], ["S", "8d", 0.1469, 0.0689, 0.1127], ["S", "8d", 0.1503, 0.1181, 0.3945], ["S", "8d", 0.1528, 0.4327, 0.2698], ["S", "8d", 0.1684, 0.4938, 0.5139], ["S", "8d", 0.1929, 0.2058, 0.8854]]}}, "measured": ["The calculation began from the structure of COD 4000674 (Klawitter et al., Chemistry of Materials, 2005, doi:10.1021/cm051860n)."], "notes_on_the_results": {"notes": ["Relaxed Ba₃Tb₂P₄S₁₆: space group Pbcn, 100 atoms in the primitive cell, 28.01 Å³ per atom, 3.24 g/cm³", "Neighbours: Ba1 has 8 S at 3.36 to 3.57 Å [distorted BaS₈ cube]. Ba2 has 9 S at 3.28 to 3.86 Å. Tb has 8 S at 2.81 to 3.15 Å. P1 and P2 have 4 S at 2.03 to 2.12 Å. S1 and S3 have 1 P at 2.09 Å, 2 Tb at 2.90 to 3.15 Å and 1 Ba at 3.52 to 3.57 Å. S2 and S6 have 1 P at 2.03 to 2.08 Å, 1 Tb at 2.81 to 2.99 Å and 1 Ba at 3.36 to 3.72 Å. S4 has 1 P at 2.10 Å and 3 Ba (1 at 3.35, 1 at 3.47 and 1 at 3.55 Å). S5 has 1 P at 2.05 Å and 2 Ba at 3.28 and 3.49 Å. S7 has 1 P at 2.07 Å, 1 Tb at 2.87 Å and 2 Ba at 3.31 and 3.46 Å. S8 has 1 P at 2.12 Å, 1 Tb at 2.89 Å and 2 Ba at 3.37 and 3.86 Å. The shortest Ba–P distance is 3.99 Å.", "Formation energy: −1.198 eV per atom, from bcc Ba (space group Im-3m), hcp Tb (space group P6_3/mmc), black P (space group Cmce; measured enthalpies usually start from red P or else from white P, which lies higher) and orthorhombic S₈ (space group Fddd).", "Magnetism: no moments survive from a start with parallel spins. Tb's 4f moment is left out, since its 4f electrons are held in the core.", "Band gap (BLYP): 2.36 eV, direct, at a point near k = (0, 0, 0.11). Here k is in the reciprocal axes of the conventional cell."]}, "run_times": {"this_calculation": ["The learned potential PET-OMat, first guess at the structure, which DFT may not use (100 atoms): 12 s on 4 vCPUs (Intel Xeon).", "Our DFT code, BLYP single point, 2 runs (100 atoms): 1.7 min (4 k-points, spin-polarised) and 2.0 min (18 k-points) on 16 vCPUs.", "Our DFT code, BLYP relaxation (100 atoms, 4 k-points, 9 steps): 6.3 min on 16 vCPUs (Intel Xeon).", "Our DFT code, BLYP single point with band energies, 3 runs (100 atoms, 4 k-points): from 70 s (bands at 5 k-points) to 4.2 min (bands at 19 k-points) on 16 vCPUs (AMD EPYC), summing to 6.7 min.", "Together these used 4.5 vCPU-hours."]}}